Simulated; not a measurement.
{"formula": "Hf3TaC2As2", "space_group": "P3m1", "property": "plasma frequency and Fermi velocity", "method": {"name": "r²SCAN", "program": "The DFT code and BoltzTraP2 26.3.1", "known_error": "In our tests on 28 metals, its plasma frequencies missed the measured ones by 13% in the median and were mostly too high, most of all in the magnets Fe and FeSn, at 1.7 and 2.6 times the measured."}, "notes": ["BoltzTraP2 interpolated the bands from 558 irreducible k-points. The sums over the Fermi surface are at 300 K, without spin–orbit coupling. The plasma frequency is Drude's, unscreened. All electrons are taken to have one mean free path λ, which isn't calculated. Correlations that make electrons heavier are left out."], "structure": {"cell": {"a": 3.399, "c": 12.257}, "sites": [["Hf", "1a", 0, 0, 0], ["Hf", "1a", 0, 0, 0.3056], ["Hf", "1b", "1/3", "2/3", 0.5068], ["Ta", "1b", "1/3", "2/3", 0.8079], ["C", "1c", "2/3", "1/3", 0.4063], ["C", "1c", "2/3", "1/3", 0.9001], ["As", "1a", 0, 0, 0.6629], ["As", "1b", "1/3", "2/3", 0.1527]], "relaxed_in": "r²SCAN", "starting_structure": "a calculated one from the Open Quantum Materials Database"}, "values": {"plasma_frequency_eV": 3.65, "rms_fermi_velocity_1e5_m_per_s": 4.57, "resistivity_times_mean_free_path_1e-16_ohm_m2": 17.4, "lowest_plasma_frequency_eV": 2.89, "highest_plasma_frequency_eV": 3.98, "resistivity_times_mean_free_path_along_best_axis_1e-16_ohm_m2": 14.7, "resistivity_times_mean_free_path_along_worst_axis_1e-16_ohm_m2": 27.5}, "ground_state": {"method": "r²SCAN", "program": "dft", "energy_above_hull_meV_per_atom": 31, "magnetic_order": "none"}, "notes_on_the_results": {"notes": ["The plasma frequency is 3.98 eV in the ab plane and 2.89 along c, with a root mean square of 3.65. On their own k-mesh, these sums have 0.38 states per eV and atom at the Fermi level.", "The resistivity times λ is 14.7 × 10⁻¹⁶ Ω m² in the ab plane and 27.5 along c, with a harmonic mean of 17.4."]}, "run_times": {"this_property": ["r²SCAN single point with band energies (8 atoms, 450 k-points, bands at 88 k-points): 27 s on 4 vCPUs (AMD EPYC).", "r²SCAN single point with band energies, 4 runs (8 atoms, 450 k-points): from 12 s (bands at 181 k-points) to 22 s (bands at 558 k-points) on 16 vCPUs (AMD EPYC), summing to 74 s.", "BoltzTraP2, band interpolation and Boltzmann transport, 3 runs (8 atoms, 7 bands): from 5 s (88 irreducible k-points) to 6 s (558 irreducible k-points) on 4 vCPUs, summing to 17 s.", "Together these used 23 vCPU-minutes."]}}